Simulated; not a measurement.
{"formula": "Ba2ZrSnO6", "space_group": "Fm-3m", "property": "vacancy", "of": {"defect": "Sn vacancy", "charge": 0}, "method": {"name": "r²SCAN supercell, relaxed in a fixed cell", "program": "dft", "known_error": "In 25 pure metals the vacancy's energy was 0.3 eV from the measured one on average and up to 1.1 eV off, and five vacancies other than O's in compounds with a gap were 0.2 to 1.1 eV too low; no alloy or metallic compound was checked, and of magnetic compounds only two oxides, whose O vacancies were 0.3 and 0.9 eV too high."}, "notes": ["It is in a supercell of 60 atoms that repeats every 10.2 Å.", "In the compound the chemical potential of Sn is at most its element's, and wherever it is lower, the vacancy costs less by as much.", "Only the neutral defect was calculated, though in a crystal with a gap a charged one may cost less.", "The values leave out spin–orbit coupling.", "The remaining notes are on the crystal's structure and ground state.", "The gap in r²SCAN is typically 20 to 30% too narrow, by our tests."], "caution": "Some of these results are doubtful; see the notes after them.", "structure": {"cell": {"a": 8.332}, "sites": [["Ba", "8c", 0.25, 0.25, 0.25], ["Zr", "4a", 0, 0, 0], ["Sn", "4b", 0.5, 0.5, 0.5], ["O", "24e", 0.2514, 0, 0]], "relaxed_in": "r²SCAN", "starting_structure": "a calculated one from the Materials Project"}, "values": {"formation_energy_with_its_atom_put_in_its_element_eV": 10.86, "element_as": "grey Sn (space group Fd-3m)", "change_of_net_moment_muB": 0.0}, "ground_state": {"method": "r²SCAN", "program": "dft", "energy_above_hull_meV_per_atom": 0, "magnetic_order": "none"}, "notes_on_the_results": {"notes": ["With no atom moved, it would take 14.85 eV in a run without spin, and perhaps far less with spin.", "Relaxing moves the nearest atoms: 6 O by between 1.01 Å inwards and 0.16 Å outwards. That counts only the distance from the site, and the whole move is up to 1.78 Å. The distances that shorten by 0.4 Å or more, to under 3.6 Å, are 2 O–O from 2.93 to 1.45 Å, 1 Ba–O from 5.09 to 3.35 Å, 1 O–O from 2.93 to 2.39 Å and 1 O–O from 4.14 to 2.93 Å.", "The crystal's gap in r²SCAN is 4.79 eV, and the vacancy leaves 2.0 electrons in it, about 0.5 eV above the valence band, and 2.0 empty states in it, about 3.7 eV above the valence band. Further filled levels lie up to about 0.2 eV above the valence band.", "One Ba lies 6.9 Å away, about as far as the supercell reaches, yet its bond to one O, which is 4.7 Å from the defect, goes from 2.95 to 3.17 Å. So the distortion may be that of the defect and its copies together, and a lone one's may differ. A learned potential (PET-OMat) gave DFT its first guess. It also pushed the atoms around this vacancy to look for other minima, and the lowest that it reached in that way led DFT to the form that counts. Such a search can miss a still lower one. Four further starting structures for DFT had a new bond or two between the vacancy's anions, or one anion moved into the empty site. Those gave no clearly lower form. Also relaxed: the same site from a starting structure with bonded anions, 1.72 eV higher (its largest move is O's 1.21 Å, its shortest new contact is O–O at 1.48 Å and its highest filled level lies about 1.3 eV above the valence band); the same site from the undistorted crystal, 1.85 eV higher (its largest move is O's 0.25 Å); the same site from a starting structure with bonded anions, 1.89 eV higher (its largest move is O's 1.19 Å, its shortest new contact is O–O at 1.48 Å and its highest filled level lies about 1.2 eV above the valence band)."]}, "run_times": {"this_property": ["The learned potential PET-OMat, relaxations of a supercell with a vacancy (59 atoms, 1 defect position): 50 s on 16 vCPUs (AMD EPYC).", "r²SCAN relaxation in a fixed cell, 8 runs (8 k-points): from 20 s (59 atoms, 6 steps) to 56 s (59 atoms, spin-polarised, 15 steps) on 16 vCPUs (AMD EPYC), summing to 5.1 min.", "r²SCAN single point, 14 runs (59 atoms): from 17 s to 46 s (both of those: 8 k-points, spin-polarised) on 16 vCPUs, summing to 5.8 min.", "r²SCAN single point, 3 runs: from 7 s (10 atoms, 48 k-points) to 29 s (59 atoms, 8 k-points) on 4 vCPUs (Intel Xeon), summing to 48 s.", "Together these used 3.2 vCPU-hours.", "Its runs, timed or not, include those on the perfect crystal, but not any shared ones behind its element's energy."]}}